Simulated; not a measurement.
{"formula": "LiPdPtGa", "space_group": "I-4m2", "property": "electric field gradients and quadrupole couplings", "method": {"name": "r²SCAN", "program": "our DFT code", "known_error": "These runs use's own PAW data, which differ from the ground state's."}, "notes": ["The gradients are for atoms at rest. Vzz is the tensor's principal value of largest size. A coupling is the size of eQVzz/h, for the isotope's tabulated quadrupole moment Q (Stone, IAEA, INDC(NDS)-0833, 2021).", "Spin–orbit coupling is left out, which can move the gradients at and beside Pt. In our tests it moved some heavy elements' by next to nothing, and Bi's in Bi₂Se₃ by over half.", "We haven't compared a gradient at Pt with measurement, so the known error doesn't cover it."], "caution": "Some of these results are doubtful; see the notes after them.", "values": {"sites": {"Li": {"Vzz_1e21_V_per_m2": -0.04, "asymmetry": 0.0, "isotope": "7Li", "quadrupole_coupling_size_MHz": 0.041, "highest_NQR_line_MHz": 0.02}, "Pd": {"Vzz_1e21_V_per_m2": 4.57, "asymmetry": 0.0, "isotope": "105Pd", "quadrupole_coupling_size_MHz": 72.9, "highest_NQR_line_MHz": 21.9}, "Pt": {"Vzz_1e21_V_per_m2": 13.6, "asymmetry": 0.0, "Vzz_axis": "along c"}, "Ga": {"Vzz_1e21_V_per_m2": -1.96, "asymmetry": 0.0, "isotope": "69Ga", "quadrupole_coupling_size_MHz": 8.12, "highest_NQR_line_MHz": 4.06}}}, "structure": {"cell": {"a": 4.079, "c": 6.509}, "sites": [["Li", "2a", 0, 0, 0], ["Pd", "2c", 0, 0.5, 0.25], ["Pt", "2d", 0, 0.5, 0.75], ["Ga", "2b", 0, 0, 0.5]], "relaxed_in": "r²SCAN", "starting_structure": "a guess, made by putting other elements into another crystal's structure, and relaxing or resizing it with learned potentials"}, "ground_state": {"method": "r²SCAN", "program": "our DFT code", "energy_above_hull_meV_per_atom": 0, "magnetic_order": "none"}, "notes_on_the_results": {"notes": ["By Löwdin's projections in our DFT code, Pt's d orbitals hold 9.15 electrons, and dxy + dx²−y² − (dxz + dyz)/2 − dz² is −0.01, with z along the axis of Vzz. These counts move charge from anions to cations, so they compare only between sites with like neighbours, and to about 0.03 electron. A positive imbalance makes Vzz more positive, but uneven p orbitals, which aren't counted, often outweigh it.", "The gradient at Pd and Pt is what is left of large parts that cancel. In our repeats of gradients over 0.3 × 10²¹ V/m² that passed our other checks, our DFT code's and VASP's sizes differed by over a quarter at 3 of 36 sites of Pd.", "At Li, Pd and Ga, a coarser mesh of k-points may change the gradient by up to a quarter, or by 0.04 × 10²¹ V/m² where it is small."]}, "run_times": {"this_property": ["Our DFT code, r²SCAN single point with electric field gradients (4 atoms, 27×27×27 k-mesh): 2.9 min on 4 vCPUs (Intel Xeon).", "Our DFT code, r²SCAN single point with electric field gradients on a coarser k-mesh as a check (4 atoms, 20×20×20 k-mesh): 20 s on 4 vCPUs (Intel Xeon).", "Our DFT code, r²SCAN single point (4 atoms, 16×16×16 k-mesh): 57 s on 4 vCPUs (Intel Xeon).", "Together these used 17 vCPU-minutes."]}}